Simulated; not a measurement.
{"formula": "Mn2Pd8P", "space_group": "Immm", "property": "relaxed structure and formation energy", "method": {"name": "r²SCAN", "program": "dft", "known_error": "On magnetic metals in our tests, it missed measured formation enthalpies by 0.08 eV per atom and volumes by 2% on average. Its competing phases and elements may have used any of our builds. Put on one zero, their energies agreed within 0.13 meV per atom in nine of ten, but about one magnetic run in fifty ended in another state."}, "notes": ["A learned potential took the relaxation's first steps, and DFT finished it. No distortion of lower symmetry was looked for, except any that an order of spins or orbitals brings, so the crystal may be unstable against one.", "The hull is built from a list of measured and predicted phases of these elements, in the same method. Most of those were relaxed by a learned potential and then loosely by DFT, which in a few left the potential's cell as it was.", "In our tests the cohesive energies of 22 transition metals missed by 0.4 eV per atom on average, and a compound carries its elements' errors in proportion.", "The states at the Fermi level are averaged over about 0.1 eV.", "A label such as Pd1 counts that element's sites, in the structure's order.", "Our list of phases has no other structure of this formula, so none was compared.", "r²SCAN can give a metal moments that are too large, or that the real one lacks, and can choose the wrong order."], "structure": {"cell": {"a": 4.453, "b": 5.59, "c": 13.281}, "sites": [["Mn", "4i", 0, 0, 0.1881], ["Pd", "4g", 0, 0.2493, 0], ["Pd", "4j", 0.5, 0, 0.3118], ["Pd", "8l", 0, 0.2574, 0.3679], ["P", "2c", 0.5, 0.5, 0]], "relaxed_in": "r²SCAN", "before_relaxation": {"source": "a calculated one from the Alexandria database", "space_group": "Immm", "cell": {"a": 4.472, "b": 5.641, "c": 13.357}, "sites": [["Mn", "4i", 0, 0, 0.1879], ["Pd", "4g", 0, 0.2497, 0], ["Pd", "4j", 0.5, 0, 0.3116], ["Pd", "8l", 0, 0.2575, 0.3676], ["P", "2c", 0.5, 0.5, 0]]}}, "values": {"formation_energy_eV_per_atom": -0.408, "energy_above_hull_meV_per_atom": 60, "cohesive_energy_eV_per_atom": 4.29, "band_gap_eV": 0.0, "states_at_fermi_level_per_eV_per_atom": 0.32, "unenhanced_sommerfeld_coefficient_mJ_per_K2_per_mol_of_atoms": 0.75, "density_g_per_cm3": 9.97, "volume_Å3_per_atom": 15.03, "magnetic_order": "antiferromagnetic", "kind_of_order_is_decided_in_this_method": true, "net_moment_μB_per_formula_unit": 0.0, "dimensions_of_bonding": 3, "is_polar": false, "nearest_neighbours_Å": {"Pd–P": 2.27, "Mn–Pd": 2.71, "Pd–Pd": 2.71}, "neighbours": {"Mn": "12 Pd at 2.71 to 2.86 Å [anticuboctahedron]", "Pd1": "2 P at 2.63 Å, 8 Pd at 2.79 to 2.87 Å and 2 Mn at 2.86 Å", "Pd2": "8 Pd (6 at 2.75 and 2 at 2.87 Å) and 4 Mn (2 at 2.77 and 2 at 2.80 Å) [anticuboctahedron]", "Pd3": "1 P at 2.27 Å, 3 Mn (2 at 2.71 and 1 at 2.79 Å) and 7 Pd at 2.71 to 2.88 Å", "P": "8 Pd (4 at 2.27 and 4 at 2.63 Å) [PPd₈ cube]"}, "shortest_distances_of_other_pairs_Å": {"Mn–Mn": 3.93}, "lowest_mixture_of_other_formulas": [{"formula": "MnPd5P", "space_group": "P4/mmm", "share_of_atoms": 0.636, "formation_energy_eV_per_atom": -0.528, "structure_is_from": "OQMD"}, {"formula": "MnPd3", "space_group": "I4/mmm", "share_of_atoms": 0.364, "formation_energy_eV_per_atom": -0.364, "structure_is_from": "the Materials Project"}], "energy_above_that_mixture_meV_per_atom": 60}, "notes_on_the_results": {"notes": ["The formation energy is relative to antiferromagnetic δ-Mn (lower in r²SCAN than its usual form), fcc Pd (ferromagnetic in r²SCAN, unlike the real metal; the moments lower that metal by about 10 meV per Pd atom) and black P (measured enthalpies usually start from red P or else from white P, which lies higher)."]}, "run_times": {"relaxation_and_ground_state": ["The learned potential PET-OMat, first guess at the structure, which DFT may not use (11 atoms): 14 s on 4 vCPUs (Intel Xeon).", "r²SCAN single point (11 atoms, 64 k-points, spin-polarised): 17 s on 4 vCPUs (Intel Xeon).", "r²SCAN single point, 15 runs (spin-polarised): from 8 s (11 atoms, 320 k-points, light settings) to 71 s (22 atoms, 270 k-points) on 16 vCPUs, summing to 5.5 min.", "r²SCAN relaxation, 2 runs (spin-polarised): 23 s (11 atoms, 240 k-points, 6 steps) and 84 s (22 atoms, 270 k-points, 4 steps) on 16 vCPUs (Intel Xeon).", "r²SCAN single point with band energies (22 atoms, 270 k-points, bands at 152 k-points, spin-polarised): 60 s on 16 vCPUs (AMD EPYC).", "Together these used 2.3 vCPU-hours."]}}